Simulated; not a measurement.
{"formula": "Sr5PtAg2", "space_group": "C2/c", "property": "orbital make-up of the electronic states", "method": {"name": "r²SCAN, with Löwdin's projections of the states", "program": "our DFT code", "known_error": "In our tests on 61 crystals, our DFT code and VASP agreed within 0.05 eV on a centre and 1 point on a share nine times in ten, but another choice of orbitals often changes a share by 10 to 60% of itself, and typically moves a centre by 0.1 eV, or by 0.3 for an early metal's d and 0.7 for a metal's p."}, "notes": ["Our DFT code projects the states on free atoms' orbitals, made orthogonal by Löwdin's method, and our own script averages over energy, so counts and shares are approximate.", "A shell's centre is the mean energy of the middle 80% of its filled states, over all its element's atoms, and its marks are the means around their 10% and 90% points. Its count includes its share of the bonds, so a formally empty shell has one too.", "Energies are from the Fermi level, and states are counted down to −12 eV. A shell may have gaps between its marks, so its centre is a mean and needn't be a level. Weight in a distant band can pull a mark far out, and the centre too.", "Densities of states are of both spins, and are converged to about 5%, except beside narrow peaks and in dips. Those at the Fermi level are averaged over about 0.1 eV, so beside a steep edge they take in its tail.", "The rest of the states lies in shells that aren't named, such as most elements' outer s, or in no orbital, as between the atoms. Most metals' empty p shells aren't projected on, so their neighbours' counts and shares take in part of that weight.", "The empty d shell of Sr is projected on for the shares, and not for the counts.", "The d shell of Sr is wide enough to take in part of the neighbours' states, so its weight at the Fermi level can be too high.", "These states are calculated without spin–orbit coupling, which would split Pt 5d."], "structure": {"cell": {"a": 18.424, "b": 7.575, "c": 8.415, "beta": 97.77}, "sites": [["Sr", "4e", 0, 0.0746, 0.25], ["Sr", "8f", 0.0961, 0.3885, 0.9235], ["Sr", "8f", 0.217, 0.0764, 0.3056], ["Pt", "4c", 0.25, 0.25, 0], ["Ag", "8f", 0.1002, 0.2085, 0.5713]], "relaxed_in": "r²SCAN", "starting_structure": "a calculated one from the Alexandria database"}, "values": {"filled_shells": {"Pt 5d": {"electrons_per_atom": 9.6, "centre_eV": -2.88, "lower_mark_eV": -3.1, "upper_mark_eV": -2.6}, "Ag 4d": {"electrons_per_atom": 9.9, "centre_eV": -4.92, "lower_mark_eV": -5.0, "upper_mark_eV": -4.8}}, "states_at_the_fermi_level_per_eV_per_atom": 0.55, "mean_states_per_eV_per_atom_in_ranges_from_the_fermi_level": {"−1.5 to 0 eV": 0.49, "−0.3 to 0 eV": 0.53, "0 to 0.3 eV": 0.54, "0 to 1.5 eV": 0.89}, "shares_at_the_fermi_level_percent": {"Sr 4d": 62, "Pt 5d": 1, "Ag 4d": 1, "the rest": 36}, "states_at_the_fermi_level_per_eV_per_atom_of_its_element": {"Sr 4d": 0.55, "Pt 5d": 0.059, "Ag 4d": 0.018}}, "ground_state": {"method": "r²SCAN", "program": "our DFT code", "energy_above_hull_meV_per_atom": 40, "magnetic_order": "none"}, "notes_on_the_results": {"notes": ["Within 1.5 eV of the Fermi level the density of states, per eV and atom and averaged over about 0.1 eV, is highest (1.21) at +1.35 eV. Within 1.5 eV of the Fermi level it is lowest (0.15) at the lower end of that range."]}, "run_times": {"this_property": ["Our DFT code, r²SCAN single point with density of states, 2 runs (16 atoms, 5×5×5 k-mesh, 800-point k-mesh for the density of states): 97 s to 3.4 min each on 16 vCPUs.", "Of these, the runs added for the analysis of the shells (methods run: r²SCAN) used 26 vCPU-minutes.", "Of these, the runs added for the analysis of the Fermi level (methods run: r²SCAN) used 54 vCPU-minutes.", "A calculation may also rest on runs that weren't added for it."]}}